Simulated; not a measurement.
{"formula": "Sr3Ti2VO9", "space_group": "C2/m", "property": "lattice thermal conductivity", "of": {"temperature_K": 300}, "method": {"name": "harmonic phonons by finite displacements in r²SCAN+U", "program": "Our DFT code for the forces and phonopy 4.13 for the interpolation, with our own scripts for the force constants and sums", "known_error": "In our tests of r²SCAN, 11 of 136 crystals with a measured structure had an imaginary mode, and in 7 crystals whose lowest mode was at 20i to 73i cm⁻¹, VASP's lay within 9 cm⁻¹ of it."}, "notes": ["Its magnetic state has less symmetry than its space group, as has any distortion that comes with it, which can split modes, and where it makes two kinds of one named point, the softer is listed.", "Wavevectors q are in the reciprocal axes of the conventional cell.", "The remaining notes are on the crystal's structure and ground state.", "r²SCAN+U can choose the wrong magnetic order, or give one to a crystal that really has none.", "A U can give moments to a compound with one d electron that really has none, as it does the metal SrVO₃, and VO₂, whose ions really pair.", "With a U, an order of the d orbitals can distort a crystal far more than it really does."], "caution": "Some of these results are doubtful; see the notes after them.", "values": {"conductivity_W_per_m_K": null}, "structure": {"cell": {"a": 9.503, "b": 5.532, "c": 6.745, "beta": 90.78}, "sites": [["Sr", "2a", 0, 0, 0], ["Sr", "4i", 0.3334, 0, 0.334], ["Ti", "4i", 0.3347, 0, 0.8319], ["V", "2c", 0, 0, 0.5], ["O", "2b", 0, 0.5, 0], ["O", "4e", 0.25, 0.25, 0], ["O", "4i", 0.1558, 0, 0.6672], ["O", "8j", 0.089, 0.2518, 0.3361]], "relaxed_in": "r²SCAN+U (U = 1.4 eV on Ti and 1 eV on V)", "starting_structure": "a calculated one from the Alexandria database"}, "ground_state": {"method": "r²SCAN+U", "program": "our DFT code", "energy_above_hull_meV_per_atom": 3, "magnetic_order": "antiferromagnetic"}, "notes_on_the_results": {"notes": ["No conductivity was calculated, since the Boltzmann equation needs every phonon to be real.", "There are imaginary modes at 1 of the 8 wavevectors that were calculated. The lowest calculated mode is 44i cm⁻¹ at q = (0, 0, 1/2). It has 99% of its kinetic energy on O. O moves furthest. So the crystal would distort at 0 K, unless zero-point motion prevents it. Heat can make such a structure stable, which harmonic phonons can't show.", "Its d or f orbitals are ordered, and how its modes split depends on which of their states the search found.", "The remaining notes are on the crystal's structure and ground state.", "The crystal's relaxation began in space group P-3m1 with 15 atoms in the primitive cell, and didn't keep that symmetry."]}, "run_times": {"this_property": ["Our DFT code, r²SCAN+U single point, 233 runs (spin-polarised): from 67 s (30 atoms, 192 k-points) to 9.2 min (60 atoms, 96 k-points) on 16 vCPUs, summing to 10 h.", "Our DFT code, PBEsol+U single point, 3 runs (30 atoms, spin-polarised): from 12 s (36 k-points) to 35 s (144 k-points) on 16 vCPUs (AMD EPYC), summing to 68 s.", "Our DFT code, PBEsol+U search for the lowest filling of the orbitals (30 atoms, 8 k-points, spin-polarised, light settings): 91 s on 4 vCPUs (AMD EPYC).", "Our DFT code, PBEsol+U relaxation, 2 runs (30 atoms, spin-polarised): 37 s (120 k-points, 2 steps) and 51 s (64 k-points, 9 steps) on 16 vCPUs (AMD EPYC).", "Our DFT code, PBEsol+U single point with band energies, 3 runs (30 atoms, 120 k-points, spin-polarised): from 33 s (bands at 15 k-points) to 84 s (bands at 217 k-points) on 16 vCPUs (AMD EPYC), summing to 2.8 min.", "Our DFT code, PBEsol+U DFPT permittivity and Born charges with their ground state (30 atoms, 120 k-points, further k-points of its own for the field's response, spin-polarised): 7.9 min on 16 vCPUs (AMD EPYC).", "phonopy, phonon spectrum and thermal properties from given force constants (15 atoms): 7 s on 4 vCPUs (AMD EPYC).", "phonopy, phonon density of states from given force constants (15 atoms): 4 s on 4 vCPUs (AMD EPYC).", "Together these used 168 vCPU-hours."]}}